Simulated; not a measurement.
{"formula": "KAgHfTe2Se", "space_group": "P2_1/m", "property": "relaxed structure and formation energy", "method": {"name": "r²SCAN+rVV10", "program": "dft"}, "notes": ["A learned potential took the relaxation's first steps, and DFT finished it. No distortion of lower symmetry was looked for, except any that an order of spins or orbitals brings, so the crystal may be unstable against one.", "The values with spin–orbit coupling rest on a further run, with no atom moved. All the others leave it out.", "The hull is built from a list of measured and predicted phases of these elements, in the same method. Most of those were relaxed by a learned potential and then loosely by DFT, which in a few left the potential's cell as it was.", "In our tests the cohesive energies of 22 transition metals missed by 0.4 eV per atom on average, and a compound carries its elements' errors in proportion.", "A label such as Te1 counts that element's sites, in the structure's order.", "Our list of phases has no other structure of this formula, so none was compared.", "r²SCAN+rVV10 puts Cu's and Ag's filled d levels too high, so such a compound's gap is typically 0.6 to 1.1 eV too narrow, and can close."], "caution": "Some of these results are doubtful; see the notes after them.", "values": {"formation_energy_eV_per_atom": -1.045, "energy_above_hull_meV_per_atom": 0, "cohesive_energy_eV_per_atom": 4.13, "band_gap_eV": 0.27, "gap_is_direct": false, "least_direct_gap_eV": 0.33, "density_g_per_cm3": 6.46, "volume_Å3_per_atom": 28.27, "magnetic_order": "none", "formation_energy_with_spin_orbit_eV_per_atom": -1.04, "band_gap_with_spin_orbit_eV": 0.23, "least_direct_gap_with_spin_orbit_eV": 0.3, "dimensions_of_bonding": 3, "is_polar": false, "nearest_neighbours_Å": {"Hf–Se": 2.72, "Ag–Te": 2.75, "K–Se": 3.35}, "neighbours": {"K": "2 Se at 3.35 Å and 6 Te (4 at 3.53, 1 at 3.72 and 1 at 3.89 Å)", "Ag": "4 Te (1 at 2.75, 2 at 2.83 and 1 at 2.92 Å), 2 Ag at 2.89 Å and 2 Hf at 3.37 Å [AgTe₄ tetrahedron, angles 93 to 120°]", "Hf": "3 Se (2 at 2.72 and 1 at 2.73 Å), 3 Te (1 at 2.84 and 2 at 2.91 Å) and 2 Ag at 3.37 Å [HfSe₃Te₃ octahedron, angles 82 to 105°]", "Te1": "1 Ag at 2.75 Å, 2 Hf at 2.91 Å and 3 K (2 at 3.53 and 1 at 3.89 Å)", "Te2": "3 Ag (2 at 2.83 and 1 at 2.92 Å), 1 Hf at 2.84 Å and 3 K (2 at 3.53 and 1 at 3.72 Å)", "Se": "3 Hf (2 at 2.72 and 1 at 2.73 Å) and 2 K at 3.35 Å"}, "lowest_mixture_of_other_formulas": [{"formula": "KAgHfTe3", "space_group": "Pnma", "share_of_atoms": 0.5, "formation_energy_eV_per_atom": -0.903, "structure_is_from": "OQMD"}, {"formula": "HfSe2", "space_group": "P-3m1", "share_of_atoms": 0.25, "formation_energy_eV_per_atom": -1.545, "structure_is_from": "the Materials Project"}, {"formula": "KAgTe", "space_group": "P6_3/mmc", "share_of_atoms": 0.25, "formation_energy_eV_per_atom": -0.743, "structure_is_by_analogy": true}], "energy_above_that_mixture_meV_per_atom": -22}, "structure": {"cell": {"a": 8.557, "b": 4.096, "c": 10.297, "beta": 109.94}, "sites": [["K", "2e", 0.2404, 0.25, 0.2254], ["Ag", "2e", 0.4261, 0.25, 0.8989], ["Hf", "2e", 0.8219, 0.25, 0.3454], ["Te", "2e", 0.4067, 0.25, 0.6268], ["Te", "2e", 0.7803, 0.25, 0.0597], ["Se", "2e", 0.9594, 0.25, 0.627]], "relaxed_in": "r²SCAN+rVV10", "before_relaxation": {"source": "a calculated one from the Open Quantum Materials Database", "space_group": "P2_1/m", "cell": {"a": 8.713, "b": 4.12, "c": 10.541, "beta": 110.87}, "sites": [["K", "2e", 0.2372, 0.25, 0.2217], ["Ag", "2e", 0.4264, 0.25, 0.8948], ["Hf", "2e", 0.8214, 0.25, 0.346], ["Te", "2e", 0.4049, 0.25, 0.6266], ["Te", "2e", 0.7775, 0.25, 0.0641], ["Se", "2e", 0.962, 0.25, 0.6247]]}}, "notes_on_the_results": {"notes": ["With a gap as narrow as this crystal's, r²SCAN+rVV10 can put the wrong valley lowest, as it does in Ge.", "Through its 4 Te, Ag shares edges with 2 Ag and 2 Hf, and corners with 2 Ag (Ag–Te–Ag 93°) and 1 Hf. Through its 3 Te and 3 Se, Hf shares edges with 2 Ag and 4 Hf, and a corner with 1 Ag. That count leaves out K.", "The formation energy is relative to bcc K, fcc Ag, hcp Hf, trigonal Te and trigonal Se.", "No moments survive from a start with parallel spins.", "The band gap is indirect, from Γ to the zone-boundary point k = (0, 0, 0.5). The least direct gap lies at Γ. Here k is in the reciprocal axes of the conventional cell.", "Spin–orbit coupling changes the gap by at most a third, and on average narrows the direct gaps by under a third of the least one, so the bands are taken not to be inverted by it."], "on_the_method": {"known_error": "On compounds with a large volume per atom in our tests, it missed measured formation enthalpies by 0.06 eV per atom and volumes by 1.7% on average. Its competing phases and elements may have used any of our builds. Put on one zero, their energies agreed within 0.13 meV per atom in nine of ten, but about one magnetic run in fifty ended in another state."}}, "run_times": {"relaxation_and_ground_state": ["The learned potential PET-MAD, first guess at the structure, which DFT may not use (12 atoms): 11 s on 4 vCPUs (Intel Xeon).", "r²SCAN+rVV10 single point, 4 runs (12 atoms): from 18 s (36 k-points, light settings) to 28 s (36 k-points, spin-polarised, light settings) on 4 vCPUs (Intel Xeon), summing to 96 s.", "r²SCAN+rVV10 single point, 2 runs (12 atoms): 14 s (120 k-points) and 17 s (144 k-points) on 16 vCPUs (Intel Xeon).", "r²SCAN+rVV10 relaxation (12 atoms, 60 k-points, 8 steps): 29 s on 16 vCPUs (Intel Xeon).", "r²SCAN+rVV10 single point with band energies, 2 runs (12 atoms, 72 k-points): 16 s (bands at 120 k-points) and 20 s (bands at 37 k-points) on 16 vCPUs.", "r²SCAN+rVV10+SOC single point with band energies, 2 runs (12 atoms, 36 k-points): 30 s (bands at 13 k-points) and 31 s (with a search for the band edges over many further k-points) on 16 vCPUs (Intel Xeon).", "Together these used 49 vCPU-minutes."]}}